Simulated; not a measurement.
{"material": "amorphous SiO₂/largely crystalline HfO₂ with an oxide layer of 75% Sn and 25% W", "family": "dipole layers between amorphous silica and largely crystalline hafnia", "design": {"dopant": "Sn", "codopant": "W", "share": 25}, "added_cations_1e14_per_cm2": {"Sn": 5.44, "W": 1.81}, "method": "Learned potentials made this structure. NEP89 quenched the two films, and PET-MAD relaxed them, and then, with every mass set to 25 u, melted the middle of the stack at 5000 K, held it at 3200 K for 4.5 ps, cooled it to 1400 K in 9 ps and then to 100 K, and relaxed it. r²SCAN at 500 eV (PAW, Γ point, dipole correction) then relaxed it for up to 12 steps, towards 0.12 eV/Å. Atoms tagged 0 stayed where the potentials put them, and those tagged 2 moved as one body. The undoped stacks' and crystalline oxides' values were calculated beforehand in the DFT code, with the same PAW files. A threshold shift is the vacuum step of a blank, which is the same stack with a layer of HfO₂, less this stack's.", "check_against_measurements": "This method missed its check: for six elements, differences between mean shifts were 0.32 V off, where 0.25 was allowed and predicting no change gives 0.44. That supports a large change's direction, and not its size. The other quantities are unchecked. No measured shift was compared for Sn. No measured shift was compared for W.", "limits": "There is no silicon channel, gate metal or fixed charge, and the layer was put at the interface by hand. The potentials have no explicit long-range electrostatics. PET-MAD's energies favour large dipoles more than r²SCAN's do, so it probably exaggerates differences between layers. The slab's free faces can set its gap. The melt's height is fixed by an assumed volume for each oxide, which the added thickness mostly repeats.", "note": "This is one small glass. Its step scatters from glass to glass by 0.6 to 1.2 V, depending on the layer, so only the mean of many is a prediction. A state's shares are as the DFT code divides it among the atoms, and another division would give other shares.", "zero_of_the_shifts": "The blank only adds HfO₂ to HfO₂, which should shift nothing, yet its vacuum step lies 0.26 ± 0.05 V from that of the stack with no layer, for an unknown cause. So the zero of these shifts is unsure by about that much, and those from the blank were mostly more negative than the measured ones. This layer's mean shift is negative from the blank and positive from the stack with no layer, so the calculation doesn't show which way it moves a threshold.", "threshold_shift_of_all_cells_V": {"mean": -0.111, "standard_error": 0.076, "cells": 116, "mean_from_the_stack_with_no_layer": 0.153}, "r2SCAN": {"vacuum_step_hafnia_less_silica_eV": -2.82, "slab_gap_eV": 3.183, "highest_filled_state_shares": {"Si": 0.02, "O": 0.96, "Hf": 0.01, "W": 0.0, "Sn": 0.01}, "lowest_empty_state_shares": {"Si": 0.02, "O": 0.55, "Hf": 0.09, "W": 0.08, "Sn": 0.27}, "threshold_shift_V": 0.515, "largest_force_left_eV_per_angstrom": 1.081, "dopants": {"Sn": {"effective_coordination_number": 5.16, "oxygen_bond_angstrom": 2.035, "share_of_its_oxygens_on_Si": 0.45, "share_of_its_oxygens_on_Hf": 0.55}, "W": {"effective_coordination_number": 4.51, "oxygen_bond_angstrom": 1.842, "share_of_its_oxygens_on_Si": 0.18, "share_of_its_oxygens_on_Hf": 0.55}}, "Si_O_Si_bridges": 39, "oxygens_on_one_Si": 19, "O_O_bonds": 0}, "structure_from_the_learned_potentials": {"cell_angstrom": [10.5, 10.5, 30.0], "elements": "Si O Si Si Si O O Si O O Si O O O O O Si O Si O O O O Si O Si Si O O O O Si O O O Si Si Si O O O Si Si Si Si O Si O O O O O O Si O O Si O O O O O O O O O Si O O Si O O Hf Hf O O O O Hf O Hf O O O O O O O Hf O O O O Hf Hf O O O Hf Hf O O Hf Hf O O O Hf O O O O O O O Hf Hf O Hf O O O O O O O O Hf O Hf O Hf Hf O O Hf O Hf O Hf O Hf Hf O O O W Sn W O Sn O O O O O O Sn O O O O O O Sn Sn Sn O O O", "tags": "00010100000110000111010101100011010000111011011010101100001101001110101121222121112211121121222212212221221122112221221111221112121121122122111111111111111111111111111111", "positions_angstrom": [[4.517, 4.554, 6.348], [3.075, 4.313, 7.042], [4.161, 9.939, 6.365], [5.08, 10.006, 13.906], [8.043, 7.101, 6.431], [4.225, 0.535, 10.391], [4.951, 3.144, 5.692], [3.866, 0.668, 8.846], [1.1, 3.578, 8.708], [8.564, 9.489, 8.797], [5.426, 1.963, 6.709], [10.386, 9.82, 10.856], [9.999, 0.702, 12.946], [9.339, 2.092, 8.436], [1.422, 2.11, 6.601], [8.844, 5.83, 5.834], [1.598, 0.598, 7.182], [5.238, 0.132, 15.433], [3.535, 1.144, 11.711], [7.74, 9.063, 11.212], [9.036, 8.365, 6.493], [5.608, 6.039, 9.796], [6.899, 2.22, 7.274], [10.038, 1.822, 14.109], [2.257, 0.732, 8.66], [5.037, 6.385, 11.294], [9.051, 8.988, 10.284], [7.51, 6.721, 7.928], [4.508, 1.939, 8.063], [8.569, 0.456, 6.54], [9.53, 7.794, 12.897], [5.387, 7.379, 17.231], [5.689, 4.797, 7.455], [7.41, 4.061, 17.004], [2.621, 10.382, 6.146], [6.006, 6.187, 8.227], [9.541, 4.578, 6.55], [8.461, 1.982, 7.055], [1.365, 7.076, 11.761], [4.063, 7.683, 11.27], [6.31, 6.566, 12.271], [9.264, 9.726, 7.329], [3.096, 4.005, 12.411], [10.265, 6.96, 11.725], [1.624, 3.633, 7.155], [1.955, 0.754, 11.76], [0.65, 10.365, 12.168], [5.227, 0.574, 5.894], [5.632, 5.196, 18.857], [0.638, 4.596, 6.291], [4.08, 5.23, 12.01], [5.017, 7.252, 7.507], [9.803, 5.437, 11.983], [3.886, 0.347, 16.403], [9.304, 4.631, 8.184], [4.519, 5.859, 5.357], [5.155, 7.275, 5.88], [0.322, 10.137, 7.374], [4.33, 8.607, 13.844], [4.38, 0.592, 12.969], [6.736, 7.377, 5.496], [1.985, 8.561, 19.173], [4.384, 8.617, 5.459], [4.37, 9.854, 8.005], [9.652, 7.457, 10.285], [9.88, 3.292, 10.661], [0.022, 4.018, 11.969], [8.979, 3.137, 6.033], [2.774, 9.986, 15.638], [10.008, 3.449, 9.068], [3.735, 2.725, 11.662], [10.201, 3.244, 13.368], [3.702, 2.956, 23.122], [1.908, 6.752, 20.277], [8.945, 1.545, 22.637], [3.704, 1.583, 24.597], [1.955, 4.073, 22.82], [7.943, 0.003, 17.376], [0.203, 2.959, 23.118], [7.206, 2.483, 20.869], [5.276, 1.548, 20.52], [5.364, 2.684, 18.875], [5.451, 1.545, 22.637], [3.7, 6.843, 24.568], [1.609, 4.199, 11.8], [0.141, 8.027, 20.934], [0.536, 0.578, 20.081], [1.957, 9.33, 22.809], [5.513, 6.429, 20.516], [3.565, 5.548, 20.175], [7.203, 4.404, 24.641], [0.326, 5.559, 20.221], [3.699, 4.401, 24.643], [0.206, 8.213, 23.089], [5.451, 5.551, 24.206], [8.951, 4.07, 22.826], [3.385, 4.617, 16.805], [3.708, 9.639, 24.627], [8.956, 0.289, 24.214], [7.609, 9.484, 15.57], [5.45, 4.071, 22.831], [0.205, 4.404, 24.635], [7.205, 8.21, 23.093], [3.855, 4.113, 18.672], [0.202, 6.843, 24.561], [5.448, 6.798, 22.614], [2.008, 3.324, 18.996], [8.966, 6.508, 20.444], [5.46, 9.328, 22.812], [1.955, 6.803, 22.61], [4.285, 10.18, 17.786], [8.857, 5.06, 18.963], [7.2, 1.585, 24.598], [0.207, 9.641, 24.627], [0.205, 1.584, 24.588], [9.148, 1.545, 20.554], [3.707, 8.211, 23.09], [7.2, 6.844, 24.569], [7.196, 3.908, 19.093], [3.821, 7.98, 20.974], [5.327, 7.736, 18.881], [9.375, 5.83, 16.609], [8.947, 6.8, 22.611], [7.209, 9.64, 24.632], [7.214, 5.29, 20.773], [1.684, 6.146, 18.182], [3.405, 0.548, 20.322], [1.954, 5.551, 24.199], [9.052, 7.905, 18.845], [7.2, 2.957, 23.124], [0.135, 2.834, 21.058], [7.289, 9.152, 18.977], [8.952, 5.551, 24.201], [8.713, 10.204, 19.953], [7.183, 7.869, 20.776], [5.458, 0.289, 24.216], [1.958, 1.547, 22.635], [0.141, 4.82, 18.004], [8.955, 9.328, 22.809], [1.958, 0.289, 24.213], [3.771, 2.894, 21.024], [1.931, 2.003, 20.485], [2.126, 3.171, 15.739], [5.843, 10.2, 19.935], [1.138, 5.038, 15.938], [8.821, 1.699, 15.188], [7.734, 5.507, 15.906], [9.408, 1.447, 17.099], [2.294, 6.47, 16.178], [7.605, 7.524, 14.912], [3.872, 9.324, 19.476], [9.478, 9.54, 15.183], [3.412, 1.884, 16.552], [7.818, 4.776, 14.378], [2.885, 3.648, 13.993], [6.508, 8.561, 17.053], [0.267, 10.405, 17.433], [0.877, 9.773, 15.447], [2.735, 6.575, 14.439], [6.003, 6.144, 16.453], [1.153, 7.838, 16.17], [0.914, 1.467, 14.976], [1.348, 9.341, 13.321], [0.247, 3.001, 17.036], [7.559, 7.925, 12.856], [0.063, 9.312, 19.246], [2.817, 7.846, 12.807], [3.823, 7.403, 16.854], [8.702, 2.343, 18.761], [6.699, 9.718, 13.684]]}, "structure_after_r2SCAN": {"cell_angstrom": [10.5, 10.5, 30.0], "elements": "Si O Si Si Si O O Si O O Si O O O O O Si O Si O O O O Si O Si Si O O O O Si O O O Si Si Si O O O Si Si Si Si O Si O O O O O O Si O O Si O O O O O O O O O Si O O Si O O Hf Hf O O O O Hf O Hf O O O O O O O Hf O O O O Hf Hf O O O Hf Hf O O Hf Hf O O O Hf O O O O O O O Hf Hf O Hf O O O O O O O O Hf O Hf O Hf Hf O O Hf O Hf O Hf O Hf Hf O O O W Sn W O Sn O O O O O O Sn O O O O O O Sn Sn Sn O O O", "tags": "00010100000110000111010101100011010000111011011010101100001101001110101121222121112211121121222212212221221122112221221111221112121121122122111111111111111111111111111111", "positions_angstrom": [[4.517, 4.554, 6.348], [3.075, 4.313, 7.042], [4.161, 9.939, 6.365], [5.106, 10.257, 13.842], [8.043, 7.101, 6.431], [4.23, 0.651, 10.4], [4.951, 3.144, 5.692], [3.866, 0.668, 8.846], [1.1, 3.578, 8.708], [8.564, 9.489, 8.797], [5.426, 1.963, 6.709], [10.421, 10.039, 10.834], [10.01, 0.936, 12.923], [9.339, 2.092, 8.436], [1.422, 2.11, 6.601], [8.844, 5.83, 5.834], [1.598, 0.598, 7.182], [5.25, 0.426, 15.348], [3.548, 1.364, 11.669], [7.809, 9.3, 11.221], [9.036, 8.365, 6.493], [5.605, 6.123, 9.805], [6.899, 2.22, 7.274], [10.005, 2.081, 14.056], [2.257, 0.732, 8.66], [5.032, 6.578, 11.269], [9.112, 9.162, 10.288], [7.51, 6.721, 7.928], [4.508, 1.939, 8.063], [8.569, 0.456, 6.54], [9.53, 7.899, 12.9], [5.477, 7.45, 17.313], [5.689, 4.797, 7.455], [7.347, 4.547, 16.968], [2.621, 10.382, 6.146], [6.006, 6.187, 8.227], [9.541, 4.578, 6.55], [8.461, 1.982, 7.055], [1.382, 7.201, 11.833], [4.068, 7.89, 11.227], [6.298, 6.8, 12.258], [9.264, 9.726, 7.329], [3.063, 4.232, 12.328], [10.288, 7.103, 11.719], [1.624, 3.633, 7.155], [1.965, 0.998, 11.742], [0.665, 10.604, 12.144], [5.227, 0.574, 5.894], [5.55, 6.133, 18.538], [0.638, 4.596, 6.291], [4.061, 5.452, 11.998], [5.017, 7.252, 7.507], [9.785, 5.58, 11.833], [3.891, 0.75, 16.272], [9.304, 4.631, 8.184], [4.519, 5.859, 5.357], [5.155, 7.275, 5.88], [0.322, 10.137, 7.374], [4.315, 8.886, 13.795], [4.411, 0.856, 12.93], [6.736, 7.377, 5.496], [1.877, 9.154, 19.061], [4.384, 8.617, 5.459], [4.37, 9.854, 8.005], [9.725, 7.652, 10.29], [9.864, 3.326, 10.663], [0.022, 4.177, 11.881], [8.979, 3.137, 6.033], [2.758, 10.307, 15.653], [10.008, 3.449, 9.068], [3.74, 2.942, 11.635], [10.234, 3.497, 13.337], [3.572, 3.652, 23.055], [1.833, 7.417, 20.26], [8.815, 2.241, 22.57], [3.574, 2.279, 24.53], [1.825, 4.77, 22.753], [7.773, 0.452, 17.279], [0.073, 3.655, 23.05], [7.085, 3.151, 20.813], [5.161, 2.248, 20.451], [5.199, 3.546, 18.9], [5.321, 2.241, 22.569], [3.57, 7.539, 24.5], [1.599, 4.373, 11.658], [0.066, 8.706, 20.893], [0.404, 1.195, 20.028], [1.827, 10.026, 22.741], [5.423, 7.188, 20.486], [3.559, 6.229, 20.249], [7.073, 5.1, 24.574], [0.256, 6.248, 20.276], [3.569, 5.097, 24.575], [0.076, 8.91, 23.021], [5.321, 6.248, 24.139], [8.821, 4.767, 22.758], [3.372, 5.042, 16.724], [3.578, 10.336, 24.559], [8.825, 0.985, 24.147], [7.588, 9.729, 15.582], [5.32, 4.767, 22.763], [0.075, 5.1, 24.568], [7.075, 8.906, 23.026], [3.615, 4.871, 18.684], [0.072, 7.539, 24.493], [5.318, 7.494, 22.547], [1.86, 3.914, 18.898], [8.9, 7.094, 20.378], [5.33, 10.024, 22.744], [1.825, 7.499, 22.543], [4.406, 10.761, 17.694], [8.876, 5.532, 18.976], [7.07, 2.282, 24.531], [0.077, 10.337, 24.559], [0.074, 2.281, 24.52], [8.991, 2.148, 20.49], [3.577, 8.907, 23.023], [7.07, 7.54, 24.502], [7.117, 4.53, 18.923], [3.664, 8.709, 20.935], [5.202, 8.46, 18.878], [9.32, 6.286, 16.591], [8.817, 7.496, 22.544], [7.079, 10.336, 24.565], [7.057, 5.979, 20.562], [1.811, 6.501, 18.248], [3.29, 1.213, 20.15], [1.824, 6.248, 24.132], [8.944, 8.468, 18.85], [7.07, 3.653, 23.056], [-0.014, 3.462, 20.975], [7.128, 9.746, 18.942], [8.822, 6.247, 24.134], [8.604, 10.802, 19.864], [7.052, 8.568, 20.786], [5.328, 0.985, 24.148], [1.828, 2.243, 22.568], [0.132, 5.274, 17.928], [8.825, 10.024, 22.742], [1.828, 0.985, 24.145], [3.595, 3.541, 20.968], [1.783, 2.605, 20.429], [2.026, 3.534, 15.657], [5.762, 10.927, 19.892], [1.135, 5.449, 15.987], [8.748, 2.008, 15.093], [7.744, 5.939, 15.739], [9.24, 1.921, 17.033], [2.378, 6.862, 16.161], [7.697, 7.793, 14.835], [3.759, 9.967, 19.34], [9.454, 9.824, 15.199], [3.378, 2.275, 16.325], [7.903, 5.071, 14.298], [2.778, 3.965, 13.918], [6.701, 8.631, 17.136], [0.123, 10.898, 17.39], [0.848, 10.124, 15.493], [2.756, 6.907, 14.43], [5.936, 6.49, 16.041], [1.212, 8.222, 16.238], [0.856, 1.774, 14.978], [1.344, 9.583, 13.298], [0.109, 3.428, 16.988], [7.578, 8.15, 12.8], [-0.06, 9.912, 19.203], [2.818, 8.113, 12.755], [3.899, 7.712, 16.882], [8.474, 2.839, 18.674], [6.714, 9.907, 13.675]]}, "run_times": ["melt and quench of 2 cells with the learned potential PET-MAD, 64 runs (170 atoms): 2,104 to 5,144 s each on 4 vCPUs (AMD EPYC, Intel Xeon).", "r²SCAN relaxation, 128 runs (170 atoms): 124 to 938 s each on 16 vCPUs (AMD EPYC, Intel Xeon).", "HSE06 single point, 3 runs (170 atoms): 432 to 1,078 s each on 16 vCPUs (AMD EPYC, Intel Xeon)."]}